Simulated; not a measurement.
{"formula": "SrNi2(AsO4)2·2H2O", "space_group": "C2/m", "property": "relaxed structure and formation energy", "method": {"name": "r²SCAN+U (U = 2.4 eV on Ni)", "program": "dft", "known_error": "On oxides and halides with a U in our tests, it missed measured formation enthalpies by 0.03 eV per atom and volumes by 1% on average. Its competing phases and elements may have used any of our builds. Put on one zero, their energies agreed within 0.13 meV per atom in nine of ten, but about one magnetic run in fifty ended in another state."}, "notes": ["A learned potential took the relaxation's first steps, and DFT finished it. No distortion of lower symmetry was looked for, except any that an order of spins or orbitals brings, so the crystal may be unstable against one.", "The hull is built from a list of measured and predicted phases of these elements, in the same method. Most of those were relaxed by a learned potential and then loosely by DFT, which in a few left the potential's cell as it was.", "The energies of the metals with a U, and of O₂, F₂ and Cl₂, each have a shift that is fitted to measured formation enthalpies.", "The formation energy leaves out zero-point energy, which matters with so much hydrogen.", "A label such as H1 counts that element's sites, in the structure's order.", "Our list of phases has no other structure of this formula, so none was compared.", "Its gap is called direct or indirect in the zone of the magnetic cell, which is twice as large as the crystal's primitive cell and folds its bands.", "In our tests on oxides of divalent Mn or Ni, the gap in r²SCAN with a U was mostly too narrow, by up to 1.8 eV.", "r²SCAN+U can choose the wrong magnetic order, or give one to a crystal that really has none."], "values": {"formation_energy_eV_per_atom": -1.608, "energy_above_hull_meV_per_atom": 0, "band_gap_eV": 3.86, "gap_is_direct": true, "least_direct_gap_eV": 3.86, "density_g_per_cm3": 4.41, "volume_Å3_per_atom": 10.27, "magnetic_order": "antiferromagnetic", "kind_of_order_is_decided_in_this_method": true, "net_moment_μB_per_formula_unit": 0.0, "dimensions_of_bonding": 3, "is_polar": false, "nearest_neighbours_Å": {"H–O": 0.97, "As–O": 1.67, "Ni–O": 2.05, "Sr–O": 2.59}, "neighbours": {"Sr": "8 O (4 at 2.59, 2 at 2.63 and 2 at 2.94 Å)", "Ni": "6 O (2 at 2.05, 2 at 2.06 and 2 at 2.07 Å) [NiO₆ octahedron, angles 83 to 97°]", "H1": "1 O at 0.97 Å, facing 2 O at 2.21 Å (O–H···O 125°)", "H2": "1 O at 1.03 Å, facing 1 O at 1.46 Å (O–H···O 159°)", "As": "4 O (1 at 1.67, 2 at 1.70 and 1 at 1.72 Å) [AsO₄ tetrahedron, angles 103 to 112°]", "O1": "2 H at 0.97 and 1.03 Å (100° apart) and 2 Ni at 2.07 Å (Ni–O–Ni 96°)", "O2": "1 H at 1.46 Å (bonded to another atom), 1 As at 1.67 Å and 1 Sr at 2.63 Å", "O3": "1 As at 1.72 Å, 2 Ni at 2.06 Å and 1 Sr at 2.94 Å", "O4": "1 As at 1.70 Å, 1 Ni at 2.05 Å (As–O–Ni 123°) and 1 Sr at 2.59 Å"}, "shortest_distances_of_other_pairs_Å": {"Ni–Ni": 3.08, "Sr–Ni": 3.84}, "lowest_mixture_of_other_formulas": [{"formula": "Ni3(AsO4)2·8H2O", "space_group": "C2/m", "share_of_atoms": 0.463, "formation_energy_eV_per_atom": -1.226, "structure_is_by_analogy": true}, {"formula": "Ni3(AsO4)2", "space_group": "Cmce", "share_of_atoms": 0.294, "formation_energy_eV_per_atom": -1.414, "structure_is_from": "the Materials Project"}, {"formula": "Sr5(AsO4)3(OH)", "space_group": "P6_3", "share_of_atoms": 0.193, "formation_energy_eV_per_atom": -2.57, "structure_is_by_analogy": true}, {"formula": "Sr5HAs5O18", "space_group": "P2_1/c", "share_of_atoms": 0.051, "formation_energy_eV_per_atom": -2.317, "structure_is_from": "the Materials Project"}], "energy_above_that_mixture_meV_per_atom": -12}, "structure": {"cell": {"a": 9.218, "b": 6.164, "c": 7.544, "beta": 114.37}, "sites": [["Sr", "2a", 0, 0, 0], ["Ni", "4f", 0.25, 0.25, 0.5], ["H", "4i", 0.0779, 0, 0.6312], ["H", "4i", 0.2502, 0, 0.7855], ["As", "4i", 0.416, 0, 0.2248], ["O", "4i", 0.1848, 0, 0.6363], ["O", "4i", 0.2832, 0, 0.9928], ["O", "4i", 0.2992, 0, 0.3525], ["O", "8j", 0.029, 0.2721, 0.2738]], "relaxed_in": "r²SCAN+U (U = 2.4 eV on Ni)", "before_relaxation": {"source": "a calculated one from the Open Quantum Materials Database", "space_group": "C2/m", "cell": {"a": 9.163, "b": 6.087, "c": 7.502, "beta": 114.3}, "sites": [["Sr", "2a", 0, 0, 0], ["Ni", "4f", 0.25, 0.25, 0.5], ["H", "4i", 0.0743, 0, 0.6303], ["H", "4i", 0.2507, 0, 0.7874], ["As", "4i", 0.4163, 0, 0.2229], ["O", "4i", 0.1829, 0, 0.6338], ["O", "4i", 0.2821, 0, 0.986], ["O", "4i", 0.2954, 0, 0.35], ["O", "8j", 0.0302, 0.2657, 0.2739]]}}, "notes_on_the_results": {"notes": ["Through its 8 O, Sr shares edges with 4 Ni and 2 As, and corners with 4 As. Through its 6 O, Ni shares edges with 2 Sr and 2 Ni, and corners with 4 As. Through its 4 O, As shares an edge with 1 Sr, and corners with 2 Sr and 4 Ni.", "The formation energy is relative to fcc Sr (ferromagnetic in r²SCAN, unlike the real metal; the moments lower that metal by about 8 meV per Sr atom), Ni's fitted energy, H₂ molecules, black As (not its usual form) and O₂'s fitted energy.", "Occupations of the d shells' natural orbitals, out of 1 for each spin, with U = 2.4 eV on Ni: Ni, majority 1.00 × 4, 0.99 and minority 1.00 × 3, 0.14, 0.12."]}, "run_times": {"relaxation_and_ground_state": ["The learned potential PET-OMat, first guess at the structure, which DFT may not use (19 atoms): 14 s on 4 vCPUs (AMD EPYC).", "r²SCAN+U single point, 7 runs (19 atoms): from 10 s (45 k-points, light settings) to 21 s (48 k-points, spin-polarised) on 4 vCPUs (Intel Xeon), summing to 1.8 min.", "r²SCAN+U single point, 10 runs (spin-polarised): from 4 s (19 atoms, 45 k-points, light settings) to 18 s (38 atoms, 96 k-points) on 16 vCPUs, summing to 89 s.", "r²SCAN+U relaxation (19 atoms, 48 k-points, spin-polarised, 7 steps): 17 s on 16 vCPUs (AMD EPYC).", "r²SCAN+U single point with band energies, 2 runs (38 atoms, 96 k-points, spin-polarised): 37 s (bands at 5 k-points) and 39 s (bands at 70 k-points) on 16 vCPUs (AMD EPYC).", "Together these used 57 vCPU-minutes."]}}